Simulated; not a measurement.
{"formula": "CaBi2Te4", "space_group": "R-3m", "property": "band gap under pressure", "method": {"name": "r²SCAN+rVV10, from cells of slightly less and more volume with the shape and atoms relaxed, at 0 K", "program": "dft", "known_error": "In our tests of r²SCAN on nine mostly stiff crystals without moments, the gap's dE/d ln V was on average 1.0 eV from the measured one and its dE/dP 7 meV per GPa, though a soft crystal's error per GPa can be many times that."}, "notes": ["Its molecules, chains or layers are only weakly bound to one another, so the modulus, and any slope per GPa, is rough.", "The remaining notes are on the crystal's structure and ground state.", "Without spin–orbit coupling, the gap in r²SCAN+rVV10 of a compound of Pb, Bi or Po can be far wider than the real one, as it is in PbTe and Bi₂Te₃.", "With spin–orbit coupling a gap in r²SCAN+rVV10 is usually too narrow, so it needn't be nearer the real one than the gap without."], "caution": "Some of these results are doubtful; see the notes after them.", "values": {"gap_slope_with_pressure_meV_per_GPa": null, "gap_slope_with_log_volume_eV": null, "least_direct_gap_slope_with_log_volume_eV": null, "hydrostatic_bulk_modulus_GPa": 29.4}, "structure": {"cell": {"a": 4.423, "c": 42.693}, "sites": [["Ca", "3a", 0, 0, 0], ["Bi", "6c", 0, 0, 0.4251], ["Te", "6c", 0, 0, 0.1311], ["Te", "6c", 0, 0, 0.2898]], "relaxed_in": "r²SCAN+rVV10", "starting_structure": "a calculated one, made by putting other elements into a structure from the Materials Project or the Crystallography Open Database and relaxing it with the learned potential PET-OMat"}, "ground_state": {"method": "r²SCAN+rVV10", "program": "dft", "energy_above_hull_meV_per_atom": 23, "band_gap_eV": 1.04, "band_gap_with_spin_orbit_eV": 0.0, "magnetic_order": "none"}, "notes_on_the_results": {"notes": ["With 2% less and more volume (steps of 0.02 in ln V), and the shape and atoms relaxed, the pressure changes by +0.65 and −0.52 GPa, which is a bulk modulus of 29.4 GPa. Each 1% of volume changes a by 0.20% and c by 0.59%.", "The r²SCAN+rVV10 gap changes by −64 meV when squeezed and by +74 meV when stretched. Those make no single slope. The squeezed side alone gives a dE/d ln V of 3.20 eV and the stretched side 3.68, and neither counts as a result.", "The least direct gap changes by −64 meV when squeezed and by +74 meV when stretched. Those make no single slope. The squeezed side alone gives a dE/d ln V of 3.20 eV and the stretched side 3.68, and neither counts as a result.", "Spin–orbit coupling closes the gap in r²SCAN+rVV10, so these values, which leave it out, may be far off."]}, "run_times": {"this_property": ["r²SCAN+rVV10 relaxation in a fixed cell, 7 runs (7 atoms, 169 k-points): from 4 s (1 step) to 18 s (5 steps) on 16 vCPUs (AMD EPYC), summing to 73 s.", "r²SCAN+rVV10 single point with band energies, 3 runs (7 atoms, bands at 25 k-points): from 10 s (49 k-points) to 12 s (98 k-points) on 4 vCPUs (AMD EPYC), summing to 32 s.", "Together these used 22 vCPU-minutes."]}}